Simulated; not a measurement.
{"material": "ZrO2 with Sc on 12.5% of the cation sites and Nb on 12.5% of the cation sites, stress-free", "wanted": "its permittivity, stiffness and piezoelectric constants", "series": ["Fluorite oxides with 4 Sc on cation sites and 4 Nb on cation sites, in a cell of 32 formula units, stress-free: the host changes", "ZrO2 with 4 X on cation sites and 4 Nb on cation sites, in a cell of 32 formula units, stress-free: the element X changes", "ZrO2 with n Sc on cation sites and n Nb on cation sites, in a cell of 32 formula units, stress-free: the number n changes"], "method": "Plane-wave PAW DFT in our DFT code, at 0 K, in a neutral periodic cell of 32 formula units, Zr24Sc4Nb4O64, with a smooth cutoff centred at 570 eV (510 in HSE06). Structures were searched with the learned potential PET-MAD, and relaxed on the forces of r²SCAN+rVV10. The cations are in one fixed quasi-random arrangement. The search for the tetragonal phase leans against forms in which Hf and Zr lose their eighth bond, so such a form can lie lower. The cell's edges are relaxed and its angles held, but for the monoclinic one. Values in r²SCAN, PBEsol, LDA and HSE06 are each relaxed again in that functional, on its own lattice. Gaps are between the last filled and the first empty level on four k-points that include Γ, after a search for lower electronic states. Optical permittivities and Born charges are by perturbation theory, on k-points that our DFT code refines. The ions' harmonic response, the stiffness and the Berry phases are by finite differences on the k-point (¼, ¼, ¼), and in HSE06 on those four points.", "definitions": "Permittivities are relative and at fixed strain, stiffnesses are at fixed field, and piezoelectric constants are the proper ones. All are those of one domain, with no part from moving walls, hopping defects or a change of phase. Axes 1, 2 and 3 are x, y and z, which lie along or near each cell's a, b and c. In the polar phase a is the long axis, and c points along the polarisation as counted from the fluorite structure. The tetragonal phase has a cell like the fluorite's, and its fourfold axis is that of its largest shift, which is usually a. d33f is along c, with the plane across it clamped. A mean is a third of the trace. The effective polar frequency is that at which one vibration with all the Born charges' strength would give the ions' part of the permittivity. The shifts are means along axis 3, for a field or a strain along it, and linearity is tested only there. Coordinations are Hoppe's effective ones.", "known_errors": ["Mean errors of r²SCAN+rVV10 against measurements at room temperature, with marks that were set beforehand: monoclinic and polar fluorites' static permittivity, 17% on 4 values (mark 25%); bulk yttria-stabilised zirconia's static permittivity, 21% on 4 values (mark 20%) and 44% on 1 change with doping, which misses; doped tetragonal and cubic films' static permittivity, 41% on 6 values (mark 25%), which misses; yttria-stabilised zirconia's optical permittivity, 9% on 1 value (mark 10%).", "For HfO2 and its alloys alone, the sizes were off by these amounts: static permittivity −31 to +145% (8 values).", "For ZrO2 and its alloys alone, the sizes were off by these amounts: static permittivity −11 to +27% (6 values); optical permittivity +9% (1 value).", "Laboratories differ by up to about half on these permittivities. Stiffnesses, piezoelectric constants, strained films and uncompensated vacancies weren't checked against measurements.", "Against denser k-meshes, in one or two doped cells, the semilocal permittivities, stiffnesses and e33 moved by 0.2% at most, and the shears' e by under 2%, but the one k-point splits tetragonal HfO2's two equal principal values by up to 6%.", "In 16 polar cells VASP, along our DFT code's patterns of shifts, differed on average by 2.9% in the ions' part of ε33, 3.7% in e33 and 0.6% in C33.", "In 3 doped hafnias, the standard deviation between two or three quasi-random arrangements was 0 to 2% in the monoclinic phase's mean static permittivity, 1 to 5% in the polar one's, 18 to 39% in the tetragonal one's and 7 to 43% in e33.", "In 5 doped zirconias, the standard deviation between two or three quasi-random arrangements was 0 to 1% in the monoclinic phase's mean static permittivity, 1 to 10% in the polar one's, 2 to 7% in the tetragonal one's and 3 to 32% in e33."], "phases": {"polar orthorhombic (Pca2₁)": {"mean_static_permittivity": {"r²SCAN+rVV10": 26.6, "r²SCAN": 27.6, "PBEsol": 28.0, "LDA": 25.9, "HSE06": 26.6}, "static_permittivity_11_22_33": {"r²SCAN+rVV10": [22.7, 28.5, 28.6], "r²SCAN": [23.1, 29.8, 30.0], "PBEsol": [24.2, 30.6, 29.3], "LDA": [22.7, 28.2, 26.7], "HSE06": [22.1, 28.8, 29.1]}, "mean_optical_permittivity": {"r²SCAN+rVV10": 5.21, "r²SCAN": 5.18, "PBEsol": 5.69, "LDA": 5.69, "HSE06": 4.78}, "e33_C_per_m2": {"r²SCAN+rVV10": -1.71, "r²SCAN": -1.64, "PBEsol": -1.6, "LDA": -1.75, "HSE06": -1.64}, "e31_C_per_m2": {"r²SCAN+rVV10": -2.28, "r²SCAN": -2.74, "PBEsol": -2.12, "LDA": -1.57, "HSE06": -2.96}, "e32_C_per_m2": {"r²SCAN+rVV10": -2.13, "r²SCAN": -2.21, "PBEsol": -1.99, "LDA": -1.82, "HSE06": -2.17}, "e15_C_per_m2": {"r²SCAN+rVV10": -0.38, "r²SCAN": -0.46, "PBEsol": -0.38, "LDA": -0.27, "HSE06": -0.52}, "e24_C_per_m2": {"r²SCAN+rVV10": 0.76, "r²SCAN": 0.76, "PBEsol": 0.81, "LDA": 0.79, "HSE06": 0.65}, "d33_pm_per_V": {"r²SCAN+rVV10": -2.4, "r²SCAN": -1.9, "PBEsol": -2.2, "LDA": -3.2, "HSE06": -1.8}, "d31_pm_per_V": {"r²SCAN+rVV10": -4.8, "r²SCAN": -7.4, "PBEsol": -4.5, "LDA": -2.0, "HSE06": -9.0}, "d32_pm_per_V": {"r²SCAN+rVV10": -3.3, "r²SCAN": -3.2, "PBEsol": -3.2, "LDA": -2.9, "HSE06": -2.7}, "d15_pm_per_V": {"r²SCAN+rVV10": -4.4, "r²SCAN": -6.0, "PBEsol": -4.7, "LDA": -3.0, "HSE06": -7.0}, "d24_pm_per_V": {"r²SCAN+rVV10": 9.1, "r²SCAN": 9.2, "PBEsol": 10.3, "LDA": 9.5, "HSE06": 7.6}, "d33f_pm_per_V": {"r²SCAN+rVV10": -4.71, "r²SCAN": -4.48, "PBEsol": -4.53, "LDA": -4.81, "HSE06": -4.35}, "C11_C22_C33_GPa": {"r²SCAN+rVV10": [342, 373, 365], "r²SCAN": [306, 369, 367], "PBEsol": [335, 361, 353], "LDA": [384, 382, 365], "HSE06": [289, 381, 379]}, "C23_C13_C12_GPa": {"r²SCAN+rVV10": [119, 93, 127], "r²SCAN": [116, 81, 111], "PBEsol": [118, 96, 128], "LDA": [128, 117, 154], "HSE06": [118, 71, 103]}, "C44_C55_C66_GPa": {"r²SCAN+rVV10": [84, 84, 121], "r²SCAN": [82, 75, 114], "PBEsol": [78, 79, 116], "LDA": [84, 90, 127], "HSE06": [85, 72, 113]}, "Hill_bulk_and_shear_moduli_GPa": {"r²SCAN+rVV10": [195, 105], "r²SCAN": [183, 101], "PBEsol": [192, 99], "LDA": [214, 107], "HSE06": [179, 101]}, "gap_eV": {"r²SCAN+rVV10": 3.47, "r²SCAN": 3.5, "PBEsol": 3.06, "LDA": 3.06, "HSE06": 4.69}, "lattice_constants_A": {"r²SCAN+rVV10": [5.249, 5.027, 5.058], "r²SCAN": [5.268, 5.038, 5.072], "PBEsol": [5.236, 5.017, 5.046], "LDA": [5.188, 4.981, 5.004], "HSE06": [5.255, 5.024, 5.059]}, "what_explains_them_in_r²SCAN+rVV10": {"volume_per_cation_site_A3": 33.36, "density_g_per_cm3": 5.855, "by_element": {"Sc": {"coordination": 6.6, "bond_A": 2.155, "bader_charge_e": 2.13, "mean_born_charge_e": 4.07, "shift_against_O_pm_per_MV_per_cm": 0.99, "shift_against_O_pm_per_percent_of_strain": -1.35}, "Zr": {"coordination": 6.7, "bond_A": 2.141, "bader_charge_e": 2.69, "mean_born_charge_e": 5.41, "shift_against_O_pm_per_MV_per_cm": 0.94, "shift_against_O_pm_per_percent_of_strain": -1.22}, "Nb": {"coordination": 6.4, "bond_A": 2.039, "bader_charge_e": 2.88, "mean_born_charge_e": 6.29, "shift_against_O_pm_per_MV_per_cm": 0.88, "shift_against_O_pm_per_percent_of_strain": -1.04}, "O": {"coordination": 3.3, "bond_A": 2.125, "bader_charge_e": -1.32, "mean_born_charge_e": -2.68}}, "largest_shear_stress_that_the_held_shape_leaves_GPa": 0.4, "anions'_mean_polar_shift_A": 0.286, "effective_polar_frequency_per_cm": 303, "ions'_part_of_the_permittivity_33": {"linear": 23.5, "between fields of ±1 MV/cm": 23.5}, "with_the_ions_clamped": {"e33_C_per_m2": 0.67, "C33_GPa": 424}, "ions'_part_of_e33_C_per_m2": {"linear": -2.38, "between strains of ±0.5%": -2.38}}}, "tetragonal (P4₂/nmc)": {"mean_static_permittivity": {"r²SCAN+rVV10": 46.4, "r²SCAN": 50.0, "PBEsol": 50.5, "LDA": 40.3, "HSE06": 53.8}, "static_permittivity's_principal_values": {"r²SCAN+rVV10": [19.9, 54.8, 64.4], "r²SCAN": [19.5, 58.8, 71.8], "PBEsol": [21.4, 58.3, 71.7], "LDA": [22.2, 46.0, 52.6], "HSE06": [19.7, 54.1, 87.7]}, "mean_optical_permittivity": {"r²SCAN+rVV10": 5.18, "r²SCAN": 5.14, "PBEsol": 5.67, "LDA": 5.69, "HSE06": 4.76}, "Hill_bulk_and_shear_moduli_GPa": {"r²SCAN+rVV10": [156, 52]}, "gap_eV": {"r²SCAN+rVV10": 3.77, "r²SCAN": 3.81, "PBEsol": 3.35, "LDA": 3.19, "HSE06": 5.02}, "lattice_constants_A": {"r²SCAN+rVV10": [5.186, 5.073, 5.06], "r²SCAN": [5.222, 5.083, 5.073], "PBEsol": [5.166, 5.062, 5.049], "LDA": [5.026, 5.094, 5.009], "HSE06": [5.209, 5.067, 5.058]}, "share_of_Hf_and_Zr_with_eight_bonds_of_those_that_vacancies_allow": {"r²SCAN+rVV10": 1.0, "r²SCAN": 0.96, "PBEsol": 1.0, "LDA": 1.0, "HSE06": 0.92}, "what_explains_them_in_r²SCAN+rVV10": {"volume_per_cation_site_A3": 33.28, "density_g_per_cm3": 5.87, "by_element": {"Sc": {"coordination": 6.6, "bond_A": 2.167, "bader_charge_e": 2.14, "mean_born_charge_e": 4.11, "shift_against_O_pm_per_MV_per_cm": 2.56}, "Zr": {"coordination": 6.7, "bond_A": 2.151, "bader_charge_e": 2.7, "mean_born_charge_e": 5.48, "shift_against_O_pm_per_MV_per_cm": 2.35}, "Nb": {"coordination": 4.6, "bond_A": 1.941, "bader_charge_e": 2.85, "mean_born_charge_e": 6.12, "shift_against_O_pm_per_MV_per_cm": 2.0}, "O": {"coordination": 3.1, "bond_A": 2.121, "bader_charge_e": -1.32, "mean_born_charge_e": -2.69}}, "anions'_mean_tetragonal_shift_along_a_b_c_A": [0.27, 0.09, 0.03], "effective_polar_frequency_per_cm": 218, "ions'_part_of_the_permittivity_33": {"linear": 57.8, "between fields of ±1 MV/cm": 58.1}}}, "monoclinic (P2₁/c)": {"mean_static_permittivity": {"r²SCAN+rVV10": 21.1, "r²SCAN": 21.4, "PBEsol": 22.0, "LDA": 20.8, "HSE06": 20.5}, "static_permittivity's_principal_values": {"r²SCAN+rVV10": [16.8, 22.4, 24.2], "r²SCAN": [17.2, 22.5, 24.5], "PBEsol": [17.7, 23.1, 25.3], "LDA": [16.7, 21.8, 23.8], "HSE06": [16.8, 21.4, 23.4]}, "mean_optical_permittivity": {"r²SCAN+rVV10": 5.05, "r²SCAN": 5.0, "PBEsol": 5.49, "LDA": 5.49, "HSE06": 4.62}, "Hill_bulk_and_shear_moduli_GPa": {"r²SCAN+rVV10": [163, 90]}, "gap_eV": {"r²SCAN+rVV10": 3.31, "r²SCAN": 3.3, "PBEsol": 2.86, "LDA": 2.88, "HSE06": 4.46}, "lattice_constants_A": {"r²SCAN+rVV10": [5.263, 5.095, 5.2], "r²SCAN": [5.307, 5.121, 5.192], "PBEsol": [5.268, 5.095, 5.181], "LDA": [5.208, 5.05, 5.152], "HSE06": [5.302, 5.117, 5.165]}, "what_explains_them_in_r²SCAN+rVV10": {"angles_deg": [90.0, 90.0, 99.1], "volume_per_cation_site_A3": 34.42, "density_g_per_cm3": 5.676, "by_element": {"Sc": {"coordination": 6.4, "bond_A": 2.143, "bader_charge_e": 2.12, "mean_born_charge_e": 4.0, "shift_against_O_pm_per_MV_per_cm": 0.65}, "Zr": {"coordination": 6.7, "bond_A": 2.137, "bader_charge_e": 2.68, "mean_born_charge_e": 5.35, "shift_against_O_pm_per_MV_per_cm": 0.59}, "Nb": {"coordination": 6.4, "bond_A": 2.04, "bader_charge_e": 2.88, "mean_born_charge_e": 6.29, "shift_against_O_pm_per_MV_per_cm": 0.61}, "O": {"coordination": 3.4, "bond_A": 2.125, "bader_charge_e": -1.32, "mean_born_charge_e": -2.65}}, "largest_shear_stress_that_the_held_shape_leaves_GPa": 0.5, "effective_polar_frequency_per_cm": 344, "ions'_part_of_the_permittivity_33": {"linear": 17.2, "between fields of ±1 MV/cm": 17.2}}}}, "changes": {"from": "ZrO2, stress-free", "the polar phase's mean static permittivity": {"r²SCAN+rVV10": 1.6, "r²SCAN": 1.8, "PBEsol": 1.6, "LDA": 1.4, "HSE06": 1.8, "methods_agree_on_the_sign": "yes"}, "the polar phase's e33, in C/m²": {"r²SCAN+rVV10": -0.05, "r²SCAN": -0.16, "PBEsol": -0.04, "LDA": 0.03, "HSE06": -0.23, "methods_agree_on_the_sign": "no"}, "the polar phase's d33 with its plane clamped, in pm/V": {"r²SCAN+rVV10": -0.28, "r²SCAN": -0.58, "PBEsol": -0.24, "LDA": -0.05, "HSE06": -0.79, "methods_agree_on_the_sign": "too close to tell"}, "the tetragonal phase's mean static permittivity": {"r²SCAN+rVV10": -2.3, "r²SCAN": -6.8, "PBEsol": -1.0, "LDA": 0.1, "HSE06": 1.5, "methods_agree_on_the_sign": "no"}, "the monoclinic phase's mean static permittivity": {"r²SCAN+rVV10": 1.3, "r²SCAN": 1.3, "PBEsol": 1.4, "LDA": 1.3, "HSE06": 1.3, "methods_agree_on_the_sign": "yes"}}, "r²SCAN+rVV10_structure_of_the_polar_phase": {"cell_A": [[10.498, 0.0, 0.0], [0.0, 10.054, 0.0], [0.0, 0.0, 10.115]], "fractional_positions": {"Sc": "0.9850 0.9933 0.9974; 0.5136 0.7567 0.7435; 0.4805 0.4970 0.4988; 0.2313 0.2527 0.9976", "Zr": "0.9835 0.9914 0.4998; 0.0132 0.7599 0.7495; 0.0114 0.7608 0.2470; 0.9873 0.4918 0.9983; 0.9856 0.4924 0.5010; 0.0176 0.2562 0.7517; 0.0198 0.2561 0.2467; 0.7644 0.9891 0.7539; 0.7666 0.9915 0.2490; 0.7348 0.7614 0.0016; 0.7291 0.7578 0.5025; 0.7667 0.4923 0.2481; 0.7352 0.2554 0.0022; 0.7360 0.2593 0.4998; 0.4845 0.9896 0.9978; 0.4849 0.9904 0.5055; 0.5148 0.7588 0.2517; 0.4843 0.4914 0.0005; 0.5149 0.2598 0.7492; 0.2650 0.9894 0.7532; 0.2630 0.9940 0.2436; 0.2358 0.7595 0.0011; 0.2365 0.7597 0.5024; 0.2360 0.2598 0.5036", "Nb": "0.7649 0.4907 0.7504; 0.5167 0.2612 0.2521; 0.2705 0.4903 0.7535; 0.2664 0.4897 0.2512", "O": "0.8663 0.8501 0.8732; 0.8819 0.8555 0.6250; 0.8647 0.8562 0.3754; 0.8803 0.8542 0.1256; 0.9320 0.5842 0.8112; 0.8136 0.5875 0.5773; 0.9338 0.5913 0.3209; 0.8165 0.5890 0.0679; 0.8596 0.3611 0.8709; 0.8856 0.3573 0.6258; 0.8654 0.3583 0.3744; 0.8875 0.3563 0.1222; 0.9309 0.0910 0.8177; 0.8144 0.0900 0.5682; 0.9325 0.0914 0.3211; 0.8148 0.0891 0.0697; 0.6185 0.8877 0.8746; 0.6314 0.8974 0.6248; 0.6150 0.8980 0.3742; 0.6314 0.8949 0.1255; 0.6869 0.6452 0.8144; 0.5634 0.6637 0.5614; 0.6826 0.6595 0.3179; 0.5657 0.6591 0.0684; 0.6170 0.3965 0.8735; 0.6429 0.3972 0.6291; 0.6072 0.3889 0.3726; 0.6347 0.3925 0.1261; 0.6800 0.1578 0.8250; 0.5660 0.1642 0.5690; 0.6819 0.1665 0.3124; 0.5625 0.1638 0.0785; 0.3652 0.8549 0.8759; 0.3804 0.8548 0.6244; 0.3656 0.8622 0.3730; 0.3844 0.8522 0.1241; 0.4267 0.5868 0.8191; 0.3111 0.5890 0.5805; 0.4259 0.5893 0.3147; 0.3131 0.5848 0.0765; 0.3624 0.3593 0.8735; 0.3827 0.3582 0.6265; 0.3614 0.3586 0.3688; 0.3921 0.3558 0.1316; 0.4348 0.0902 0.8184; 0.3174 0.0904 0.5690; 0.4381 0.1054 0.3182; 0.3182 0.0861 0.0677; 0.1175 0.8874 0.8741; 0.1324 0.8954 0.6243; 0.1149 0.8883 0.3741; 0.1359 0.8901 0.1259; 0.1842 0.6470 0.8148; 0.0641 0.6641 0.5638; 0.1870 0.6482 0.3137; 0.0638 0.6618 0.0633; 0.1187 0.3962 0.8737; 0.1387 0.4003 0.6293; 0.1206 0.3976 0.3750; 0.1416 0.4008 0.1300; 0.1828 0.1587 0.8155; 0.0650 0.1652 0.5670; 0.1846 0.1581 0.3240; 0.0681 0.1608 0.0732"}}, "run_times": ["one phase's search with PET-MAD, and its r²SCAN+rVV10 relaxations in our DFT code, 3 runs (96 atoms): 183 to 272 s each on 4 vCPUs (AMD EPYC).", "one phase's search with PET-MAD, and its r²SCAN+rVV10 relaxations in our DFT code, 3 runs (96 atoms): 152 to 223 s each on 8 vCPUs (AMD EPYC).", "r²SCAN+rVV10 relaxations and responses to fields and strains, for 3 phases, in our DFT code (96 atoms): 2,266 s on 16 vCPUs (AMD EPYC).", "the phases relaxed again in r²SCAN, in our DFT code, with steps from PET-MAD (96 atoms): 124 s on 8 vCPUs (AMD EPYC).", "r²SCAN relaxations and responses to fields and strains, for 3 phases, in our DFT code (96 atoms): 1,215 s on 16 vCPUs (AMD EPYC).", "the phases relaxed again in PBEsol, in our DFT code, with steps from PET-MAD (96 atoms): 83 s on 8 vCPUs (AMD EPYC).", "PBEsol relaxations and responses to fields and strains, for 3 phases, in our DFT code (96 atoms): 846 s on 16 vCPUs (AMD EPYC).", "the phases relaxed again in LDA, in our DFT code, with steps from PET-MAD (96 atoms): 107 s on 8 vCPUs (AMD EPYC).", "LDA relaxations and responses to fields and strains, for 3 phases, in our DFT code (96 atoms): 633 s on 16 vCPUs (AMD EPYC).", "HSE06 relaxations and responses to fields and strains, for 3 phases, in our DFT code (96 atoms): 352 s on one H200."]}